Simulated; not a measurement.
{"series": "Ga on Sc's site in different crystals", "what_changes": "the host, in order of its band gap", "about": "These values are gathered from the members' own records, and the series may have further members that aren't given here. A pair of members is compared in the methods that have both. The methods disagree on it if two put it in opposite orders, each by more than any stated margin, and it's otherwise too close to tell if one is within that margin. Signs are counted likewise. A percentage is null where the mean size is within the margin. Agreement between methods doesn't show that they're right.", "quantities": [{"quantity": "formation energy from the elements at 0 K, with the Fermi level in mid-gap, in eV", "methods_and_checks": ["The guest comes from its element at 0 K, and any atom that it replaces returns to its own, so no compound limits their chemical potentials. The Fermi level is in the middle of HSE06's gap, and each method has its own lowest charge there. The elements have r²SCAN's structures and magnetic orders in each method, but for weak moments and moves worth under 0.05 eV, and any change that r²SCAN found in a larger supercell is added in each. Unless it's noted otherwise, the r²SCAN and rev-vdW-DF2 values are VASP's, shifted by our DFT code's difference from it on single points in r²SCAN. The HSE06 value comes from the same code and supercells as its levels, with no dispersion forces. The rev-vdW-DF2 value comes from single points in VASP on r²SCAN's structures and spins, at each charge within 0.5 eV of the lowest in r²SCAN. HSE06's and rev-vdW-DF2's formation energies haven't been checked against measurements."], "members": [{"member": "Sc2O3 (Ia-3)", "note": "HSE06's value rests on elemental Sc, and a hybrid is poorly suited to a metal with partly filled d bands.", "r²SCAN": 4.87, "HSE06": 4.95, "rev-vdW-DF2": 4.82}, {"member": "ScAl7N8 (Cm)", "note": "HSE06's value rests on elemental Sc, and a hybrid is poorly suited to a metal with partly filled d bands.", "r²SCAN": 1.71, "HSE06": 1.75, "rev-vdW-DF2": 1.69}], "agreement": {"margin": 0.1, "all methods": {"on_each_member's_sign": {"agree": 2, "disagree": 0}, "on_each_pair's_order": {"agree": 1, "disagree": 0}}, "HSE06 against r²SCAN": {"on_each_member's_sign": {"agree": 2, "disagree": 0}, "on_each_pair's_order": {"agree": 1, "disagree": 0}, "mean_difference": 0.06, "mean_absolute_difference_as_percent_of_the_mean_size": 1.8, "mean_absolute_difference_in_changes_between_members_as_percent_of_their_mean_size": 1.3}, "rev-vdW-DF2 against r²SCAN": {"on_each_member's_sign": {"agree": 2, "disagree": 0}, "on_each_pair's_order": {"agree": 1, "disagree": 0}, "mean_difference": -0.035, "mean_absolute_difference_as_percent_of_the_mean_size": 1.1, "mean_absolute_difference_in_changes_between_members_as_percent_of_their_mean_size": 0.9}}}]}